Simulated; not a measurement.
{"formula": "Nb2WMo6", "space_group": "C2/m", "property": "Bader charges", "method": {"name": "r²SCAN, with Bader's analysis of the density", "program": "our DFT code", "known_error": "In our tests on over 100 crystals, our DFT code's and VASP's mean charges of an element differed by 0.01 e in the median, and by about 0.3 e at most, in perchlorates, where our DFT code's match a calculation with all the electrons."}, "notes": ["A Bader charge is not an oxidation state: in a salt it's usually smaller, and in an alloy it also counts how the atoms share the space.", "Our own script averages the atoms' charges, and gives any maximum of the density on a bond between two like atoms of a non-metal or metalloid to those atoms.", "Electrons between the atoms, as in an electride, count as an atom's unless the density has a maximum there.", "The values leave out spin–orbit coupling."], "values": {"mean_charges_e": {"Nb": 0.64, "W": -0.38, "Mo": -0.15}, "mean_basin_volumes_Å3": {"Nb": 14.3, "W": 17.9, "Mo": 16.4}}, "structure": {"cell": {"a": 13.137, "b": 4.493, "c": 5.278, "beta": 111.36}, "sites": [["Nb", "4i", 0.1127, 0, 0.5587], ["W", "2a", 0, 0, 0], ["Mo", "4i", 0.2223, 0, 0.1153], ["Mo", "4i", 0.3338, 0, 0.6702], ["Mo", "4i", 0.4451, 0, 0.2209]], "relaxed_in": "r²SCAN", "starting_structure": "a calculated one from the Alexandria database"}, "ground_state": {"method": "r²SCAN", "program": "our DFT code", "energy_above_hull_meV_per_atom": 19, "magnetic_order": "none"}, "run_times": {"this_property": ["Our DFT code, r²SCAN single point with Bader charges (9 atoms, 588 k-points): 21 s on 16 vCPUs (AMD EPYC)."]}}